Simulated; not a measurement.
{"material": "amorphous B₃₇Al₃₆Si₂₇ oxynitride with 32% N", "family": "silicate glasses and oxynitrides", "design": {"base": "B", "second": "Al", "second_percent": 36, "third": "Si", "third_percent": 27, "fourth": null, "fourth_percent": 0, "nitrogen": 32}, "nominal_atomic_percent": {"Al": 14.94, "B": 15.36, "N": 18.72, "O": 39.78, "Si": 11.21}, "method": "One cell of this glass, which learned potentials quenched from the melt and DFT then relaxed. One cell's values scatter about the glass's. Springs kept the hot anions from pairing. So fast a quench leaves more disorder than a real glass has, and the composition may really crystallise or unmix. VASP then calculated the cells in r²SCAN+rVV10 at one k-point, without spin. A cell counts as relaxed if no force is over 0.15 eV/Å. A learned potential proposes how the ions follow a strain or a field, and directions in which it slides are pinned. That can leave one cell's modulus a fifth too high. The moduli are Voigt's averages, an upper bound. Neighbours are counted within 1.32 times the cation's usual distance to its three nearest anions, and their means are over the cations. The mean bond length averages each kind of bond's median. The formation energy is from the elements' crystals and molecules, whose runs had their own cutoff and k-meshes, with no correction. The electrons' responses are plain r²SCAN's. The spectrum is of independent electrons on a finer mesh, with the empty bands raised by HSE06's shift. Tauc's line is fitted where α is 30,000 to 200,000 per cm, and no gap is given where it ends well below the cells' lowest transitions. The index is at 633 nm, from ε∞ in a finite field, with that spectrum's dispersion.", "check_against_measurements": {"summary": "Against measurements on dense films and bulk glasses of oxides and oxynitrides, this method's mean error, and its root-mean-square error in a change, were: density 1% low and 5% (45 cases); Young's modulus 18% low and 21% (29 cases); index 1% high and 3% (34 cases); dielectric constant κ 3% low and 37% (76 cases); Tauc gap 13% low and 23% (31 cases, and 1 with no value). Over amorphous materials of all sorts, they were 1% high and 2% for 50 bond lengths, and 1% high and 13% for 53 coordination numbers. No formation energy or thermal conductivity was compared.", "properties": {"density": {"bar": "met", "least_change_taken_as_resolved": "12%"}, "Young's modulus": {"bar": "missed, with an error in a change of 21% (23% among films), against a bar of 11% and 64% for predicting no change", "least_change_taken_as_resolved": "26%"}, "refractive index": {"bar": "missed, with an error in a change of 4.1% among films, against a bar of 3.5% and 19% for predicting no change", "least_change_taken_as_resolved": "7%"}, "dielectric constant κ": {"bar": "missed, with an error in a change of 37% (45% among films), against a bar of 15% and 90% for predicting no change", "least_change_taken_as_resolved": "57%"}, "Tauc gap": {"bar": "missed, with an error in a change of 23%, against a bar of 9% and 39% for predicting no change", "least_change_taken_as_resolved": "26%"}, "mean bond length": {"bar": "missed, with an error in a change of 2.7% among films, against a bar of 2% and 22% for predicting no change", "least_change_taken_as_resolved": "4%"}, "mean coordination number": {"bar": "missed, with an error in a change of 13% (15% among films), against a bar of 10% and 69% for predicting no change", "least_change_taken_as_resolved": "17%"}}}, "caution": "Some of these results are doubtful; see the notes after them.", "atoms_in_the_cell": {"Al": 15, "B": 16, "N": 19, "O": 40, "Si": 11}, "density_g_per_cm3": 2.677, "youngs_modulus_gpa": 138.819, "mean_coordination": 3.762, "mean_bond_length_angstrom": 1.658, "formation_energy_ev_per_atom": -2.261, "static_dielectric_constant": 6.911, "refractive_index": 1.726, "tauc_gap_ev": 5.325, "bulk_modulus_gpa": 90.562, "shear_modulus_gpa": 55.772, "electronic_dielectric_constant": 2.924, "hse06_gap_between_levels_at_gamma_ev": 5.123, "failures": [], "structure_from_the_learned_potential": {"cubic_cell_side_angstrom": 10.364, "positions_angstrom": {"Al": [[5.117, 5.569, 0.382], [5.003, 8.913, 3.568], [2.688, 0.376, 2.332], [9.824, 1.975, 5.778], [0.467, 7.481, 3.411], [9.855, 4.915, 7.551], [3.159, 6.228, 4.338], [0.984, 2.891, 1.935], [5.839, 0.349, 1.737], [1.252, 6.874, 6.502], [0.863, 5.909, 0.585], [6.848, 7.823, 8.713], [4.6, 1.016, 8.879], [6.232, 2.973, 0.381], [4.222, 3.848, 5.192]], "B": [[2.285, 1.531, 4.818], [4.54, 1.202, 4.209], [9.679, 0.336, 10.165], [9.996, 2.276, 8.627], [8.238, 6.135, 2.863], [8.917, 9.907, 5.552], [2.287, 5.275, 8.691], [5.076, 4.226, 2.923], [2.882, 9.398, 10.156], [9.056, 7.814, 6.84], [7.181, 0.273, 9.977], [9.683, 8.25, 0.133], [0.536, 10.248, 4.05], [2.962, 8.307, 8.104], [8.258, 0.781, 7.556], [8.409, 1.346, 1.672]], "N": [[4.14, 4.917, 3.623], [7.883, 3.896, 0.34], [9.794, 0.388, 4.84], [2.836, 9.258, 1.227], [3.636, 2.034, 4.867], [5.522, 8.934, 5.346], [4.489, 0.343, 3.061], [7.968, 5.045, 7.982], [8.432, 4.646, 3.023], [7.213, 1.437, 2.465], [7.797, 0.101, 6.335], [9.354, 1.661, 7.483], [8.415, 0.539, 0.538], [10.02, 4.147, 5.695], [1.825, 0.512, 3.98], [5.877, 1.137, 0.039], [5.435, 4.201, 6.628], [5.702, 4.287, 9.458], [6.69, 6.595, 10.142]], "O": [[9.475, 2.311, 1.971], [3.982, 2.574, 8.415], [2.082, 5.181, 10.005], [1.455, 6.781, 4.714], [3.28, 0.121, 9.494], [3.567, 5.209, 8.227], [5.848, 3.361, 3.763], [10.179, 9.439, 9.979], [10.206, 7.04, 10.166], [1.566, 6.85, 1.997], [7.12, 6.639, 2.274], [1.141, 3.697, 3.459], [4.024, 6.732, 0.931], [6.201, 6.872, 7.147], [8.335, 8.147, 7.916], [2.538, 4.579, 5.567], [8.157, 2.717, 4.84], [5.275, 0.42, 7.366], [9.266, 6.844, 3.316], [5.922, 1.173, 4.849], [8.666, 8.271, 1.051], [9.215, 8.565, 5.699], [5.324, 4.141, 1.553], [7.557, 5.351, 5.361], [9.85, 6.684, 6.798], [7.531, 0.587, 8.674], [3.658, 7.755, 3.29], [0.408, 9.161, 3.24], [6.738, 9.095, 10.009], [2.568, 8.262, 9.413], [1.293, 5.571, 7.762], [10.315, 3.577, 8.628], [3.971, 6.726, 5.76], [10.322, 1.449, 9.707], [4.343, 8.302, 7.85], [6.112, 8.916, 2.063], [0.126, 4.391, 1.201], [2.083, 8.246, 7.092], [2.161, 1.794, 1.495], [1.323, 2.253, 5.622]], "Si": [[6.761, 5.264, 6.778], [1.221, 3.835, 5.039], [6.918, 2.168, 3.927], [4.643, 3.985, 8.134], [7.314, 4.998, 9.528], [3.029, 7.676, 1.738], [4.936, 7.746, 6.428], [7.099, 7.869, 1.068], [8.96, 3.898, 1.598], [6.136, 10.35, 6.121], [8.633, 4.348, 4.687]]}}, "structure_relaxed_by_dft": {"cubic_cell_side_angstrom": 10.361, "positions_angstrom": {"Al": [[5.121, 5.565, 0.385], [4.997, 8.903, 3.565], [2.687, 0.376, 2.33], [9.817, 1.989, 5.774], [0.46, 7.477, 3.408], [9.854, 4.927, 7.551], [3.147, 6.215, 4.349], [0.975, 2.878, 1.932], [5.836, 0.349, 1.741], [1.241, 6.895, 6.502], [0.871, 5.896, 0.582], [6.816, 7.823, 8.711], [4.589, 1.013, 8.875], [6.221, 2.974, 0.38], [4.242, 3.843, 5.18]], "B": [[2.283, 1.535, 4.819], [4.539, 1.207, 4.208], [9.679, 0.339, 10.169], [10.0, 2.288, 8.628], [8.228, 6.127, 2.86], [8.914, 9.924, 5.54], [2.288, 5.273, 8.671], [5.074, 4.232, 2.922], [2.884, 9.383, 10.158], [9.039, 7.828, 6.845], [7.182, 0.275, 9.981], [9.682, 8.242, 0.138], [0.534, 10.25, 4.043], [2.972, 8.303, 8.106], [8.259, 0.796, 7.56], [8.407, 1.334, 1.683]], "N": [[4.153, 4.933, 3.622], [7.879, 3.892, 0.339], [9.782, 0.41, 4.818], [2.835, 9.249, 1.232], [3.633, 2.044, 4.857], [5.521, 8.938, 5.345], [4.488, 0.346, 3.065], [7.969, 5.038, 7.973], [8.417, 4.634, 3.014], [7.217, 1.427, 2.482], [7.798, 0.119, 6.328], [9.354, 1.681, 7.483], [8.414, 0.54, 0.544], [10.022, 4.161, 5.689], [1.829, 0.509, 3.981], [5.873, 1.14, 0.041], [5.448, 4.187, 6.62], [5.697, 4.283, 9.452], [6.686, 6.589, 10.137]], "O": [[9.48, 2.308, 1.982], [3.975, 2.569, 8.404], [2.086, 5.176, 9.99], [1.445, 6.785, 4.718], [3.282, 0.104, 9.482], [3.563, 5.2, 8.192], [5.83, 3.35, 3.777], [10.189, 9.434, 9.989], [10.195, 7.021, 10.168], [1.56, 6.84, 1.997], [7.114, 6.64, 2.27], [1.126, 3.686, 3.457], [4.023, 6.724, 0.933], [6.198, 6.858, 7.143], [8.3, 8.152, 7.914], [2.551, 4.58, 5.536], [8.159, 2.729, 4.846], [5.278, 0.425, 7.367], [9.266, 6.813, 3.333], [5.922, 1.175, 4.858], [8.663, 8.264, 1.055], [9.215, 8.58, 5.701], [5.321, 4.13, 1.55], [7.553, 5.36, 5.347], [9.84, 6.697, 6.814], [7.54, 0.567, 8.676], [3.649, 7.751, 3.298], [0.403, 9.156, 3.235], [6.723, 9.082, 10.016], [2.578, 8.24, 9.417], [1.291, 5.58, 7.744], [10.314, 3.597, 8.629], [3.974, 6.723, 5.755], [10.321, 1.454, 9.707], [4.363, 8.292, 7.856], [6.111, 8.913, 2.068], [0.13, 4.383, 1.199], [2.093, 8.256, 7.091], [2.181, 1.803, 1.494], [1.316, 2.255, 5.626]], "Si": [[6.764, 5.257, 6.77], [1.223, 3.836, 5.037], [6.919, 2.169, 3.936], [4.643, 3.978, 8.121], [7.314, 4.993, 9.52], [3.027, 7.667, 1.745], [4.94, 7.741, 6.421], [7.09, 7.87, 1.057], [8.958, 3.889, 1.591], [6.139, 10.348, 6.123], [8.64, 4.362, 4.68]]}}, "notes_on_the_results": {"known_limit": "Over the 6 cells of amorphous B₃₇Al₃₆Si₂₇ oxynitride with 32% N, 15 of the 92 B atoms have only two neighbours. The learned potential's fast quench often leaves such atoms, so boron's coordination here, and the properties that depend on it, needn't be a real glass's."}, "run_times": ["melt and quench on the learned potential PET-MAD-S 1.6 (with VASP's single points, to correct its pressure), 6 runs (99 to 101 atoms): 6,448 to 6,896 s each on 4 vCPUs (AMD EPYC).", "r²SCAN+rVV10 relaxation in VASP, 6 runs (99 to 101 atoms): 236 to 427 s each on 16 vCPUs (AMD EPYC).", "r²SCAN response to a field in VASP, 4 runs (99 to 101 atoms): 611 to 1,380 s each on 16 vCPUs (AMD EPYC).", "r²SCAN+rVV10 force constants in VASP, 4 runs (99 to 101 atoms): 373 to 748 s each on 16 vCPUs (AMD EPYC, Intel Xeon).", "r²SCAN+rVV10 elastic constants in VASP, 6 runs (99 to 101 atoms): 527 to 898 s each on 16 vCPUs (AMD EPYC, Intel Xeon).", "HSE06 levels in VASP, 4 runs (99 to 101 atoms): 82 to 128 s each on 16 vCPUs (AMD EPYC, Intel Xeon).", "r²SCAN optical spectrum in VASP, 4 runs (99 to 101 atoms): 335 to 676 s each on 16 vCPUs (AMD EPYC, Intel Xeon)."]}